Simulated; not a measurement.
{"formula": "Sr2YbSbO6", "space_group": "P2_1/c", "property": "surface energy and band edges", "of": {"face": "(0 1 0)", "termination": "O, with O at 0.13 Å and SrO at 1.19 Å beneath it as cut"}, "method": {"name": "r²SCAN on a slab", "program": "dft", "known_error": "Magnets with a gap are untested, and on ten faces of other crystals ionisation energies were on average 0.8 eV too low in r²SCAN and 0.4 eV off in HSE06, and up to 1.7 and 1.1 too low."}, "notes": ["The slab was started in the crystal's magnetic order, and no other was tried at the face.", "Its f electrons can settle in other orbitals than the crystal's, which isn't checked directly. In our tests that moved a metal's surface energy by about 0.1 J/m², and made an oxide's far too high.", "The band edges are the crystal's own, and leave out the face's states in the gap.", "The moments are sizes, for each element's outermost atoms, however deep those lie. Each is within a sphere whose radius is about 0.4 of its atom's shortest bond, so a change in that bond at the face changes the value by that alone.", "The cut breaks 12.6 Sr–O (2.67 to 2.79 Å), 4.2 Sb–O (1.99 Å) and 4.2 Yb–O (2.19 Å) bonds per nm², besides 4.2 Sr–O (3.22 Å) contacts, for the two new faces together.", "The slab's atoms weren't shaken in DFT, so any distortion that orders the orbitals at the face may have been missed. In our tests with a U on six faces whose ions have a choice of orbitals, shaking lowered two surface energies, by 12 and 23%.", "The slab is bare and stoichiometric. A learned potential (PET-OMat) chose its cut and starting positions, from which r²SCAN relaxed it, with its middle held. A reconstruction may have been missed.", "The remaining notes are on the crystal's structure and ground state.", "r²SCAN binds trivalent Yb too weakly, by about 0.6 eV for each Yb atom beyond its usual error, and divalent YbCl₂ by 0.4, in our tests against measurement. It also puts Yb's filled 4f levels too high, which narrows the gap of a compound of divalent Yb or closes it.", "Beside the open 4f shell of trivalent Ce, Eu or Yb, the gap in r²SCAN usually opens at the 4f levels, and was 4 to 8 times too narrow in our tests on five oxides.", "With spin–orbit coupling a gap in r²SCAN is usually too narrow, so it needn't be nearer the real one than the gap without.", "r²SCAN can choose the wrong magnetic order, or give one to a crystal that really has none."], "caution": "The crystal's structure or ground state is in some doubt; see the notes after the results.", "structure": {"cell": {"a": 5.793, "b": 5.814, "c": 10.016, "beta": 125.12}, "sites": [["Sr", "4e", 0.2572, 0.0294, 0.7505], ["Yb", "2a", 0, 0, 0], ["Sb", "2d", 0.5, 0, 0.5], ["O", "4e", 0.1911, 0.0179, 0.2631], ["O", "4e", 0.2668, 0.7055, 0.0365], ["O", "4e", 0.3372, 0.2285, 0.0396]], "relaxed_in": "r²SCAN", "starting_structure": "a calculated one from the Materials Project", "slab": {"atoms": 60, "thickness_A": 17.4, "surface_cell": {"a": 5.79, "b": 8.19, "gamma": 90.2}}}, "values": {"surface_energy_J_per_m2": 1.41, "ionisation_energy_eV": 5.96, "electron_affinity_eV": 5.05, "gap_at_face_eV": 0.55, "filled_surface_states_above_valence_top_eV": 0.36, "tensile_surface_stress_averaged_over_directions_N_per_m": 0.7, "outer_atoms_move_out_from_slab_middle_A": {"O": -0.34}, "moment_within_spheres_of_topmost_atoms_μB": {"Yb": 0.86}, "their_moment_within_spheres_in_the_crystal_μB": {"Yb": 0.94}}, "ground_state": {"method": "r²SCAN", "program": "dft", "energy_above_hull_meV_per_atom": 0, "magnetic_order": "ferromagnetic", "kind_of_order_is_decided_in_this_method": false}, "notes_on_the_results": {"notes": ["A calculation of the band edges in HSE06 failed.", "The values leave out spin–orbit coupling, which takes the crystal's gap from 0.91 to 0.75 eV, and can move both band edges.", "The remaining notes are on the crystal's structure and ground state.", "Learned potentials relaxed some other structures of this formula and put them higher, and DFT didn't calculate them, so one may still be lower.", "The magnetic order is undecided, since the lowest states are too close to rank with confidence."]}, "run_times": {"this_property": ["The learned potential PET-OMat, first guess at the structure, which DFT may not use (20 atoms): 9 s on 4 vCPUs (Intel Xeon).", "The learned potential PET-OMat, screening and relaxations of candidate slabs, 3 runs (at most 96 atoms): from 2.4 min (1 face) to 7.8 min (14 faces) on 16 vCPUs (AMD EPYC), summing to 13 min.", "r²SCAN single point, 13 runs (spin-polarised): from 19 s (20 atoms, 120 k-points) to 7.6 min (40 atoms, 100 k-points, cell with vacuum) on 16 vCPUs (AMD EPYC), summing to 26 min.", "r²SCAN single point (60 atoms, 100 k-points, spin-polarised, cell with vacuum): 7.2 min on 32 vCPUs (AMD EPYC).", "r²SCAN relaxation in a fixed cell, 7 runs (spin-polarised, cell with vacuum): from 79 s (40 atoms, 12 k-points, 5 steps) to 8.4 min (60 atoms, 49 k-points, 6 steps) on 16 vCPUs (AMD EPYC), summing to 23 min.", "r²SCAN single point with band energies (60 atoms, 100 k-points, bands at 38 k-points, spin-polarised, cell with vacuum): 10 min on 32 vCPUs (AMD EPYC).", "r²SCAN single point with band energies (20 atoms, 24 k-points, bands at 1 k-point, spin-polarised): 40 s on 4 vCPUs (AMD EPYC).", "r²SCAN single point with band energies, 3 runs (spin-polarised): from 20 s (20 atoms, 64 k-points, bands at 1 k-point) to 6.6 min (60 atoms, 20 k-points, bands at 29 k-points, cell with vacuum) on 16 vCPUs (AMD EPYC), summing to 11 min.", "HSE06 single point with band energies (20 atoms, 24 k-points, bands at 3 k-points, spin-polarised): 12 min on 16 vCPUs (AMD EPYC).", "HSE06 single point, with its SCF unconverged, 5 runs (40 atoms, spin-polarised, cell with vacuum): from 5.2 min (6 k-points) to 16 min (16 k-points) on 16 vCPUs (AMD EPYC), summing to 47 min.", "HSE06 single point, unfinished (40 atoms, 6 k-points, spin-polarised, cell with vacuum): 5.0 h on 16 vCPUs (AMD EPYC).", "Together these used 124 vCPU-hours.", "These runs were for 3 cuts of its faces together."]}}